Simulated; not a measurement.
{"formula": "Ca4PtZn", "space_group": "C2/c", "property": "electric field gradients and quadrupole couplings", "method": {"name": "r²SCAN", "program": "dft", "known_error": "These runs use's own PAW data, which differ from the ground state's."}, "notes": ["The gradients are for atoms at rest. Vzz is the tensor's principal value of largest size. A coupling is the size of eQVzz/h, for the isotope's tabulated quadrupole moment Q (Stone, IAEA, INDC(NDS)-0833, 2021). A site's number counts its element's sites in the structure's order.", "Spin–orbit coupling is left out, which can move the gradients at and beside Pt. In our tests it moved some heavy elements' by next to nothing, and Bi's in Bi₂Se₃ by over half.", "We haven't compared a gradient at Pt with measurement, so the known error doesn't cover it."], "caution": "Some of these results are doubtful; see the notes after them.", "structure": {"cell": {"a": 9.375, "b": 13.599, "c": 6.658, "beta": 122.35}, "sites": [["Ca", "8f", 0.118, 0.1729, 0.0874], ["Ca", "8f", 0.2077, 0.4382, 0.2807], ["Pt", "4e", 0, 0.0022, 0.25], ["Zn", "4e", 0, 0.6361, 0.25]], "relaxed_in": "r²SCAN", "starting_structure": "a calculated one from the Alexandria database"}, "values": {"sites": {"Ca1": {"Vzz_1e21_V_per_m2": -1.58, "asymmetry": 0.2, "isotope": "43Ca", "quadrupole_coupling_size_MHz": 1.56, "highest_NQR_line_MHz": 0.333}, "Ca2": {"Vzz_1e21_V_per_m2": 2.45, "asymmetry": 0.93, "isotope": "43Ca", "quadrupole_coupling_size_MHz": 2.42, "highest_NQR_line_MHz": 0.47}, "Pt": {"Vzz_1e21_V_per_m2": -12.9, "asymmetry": 0.1, "Vzz_axis": "along c"}, "Zn": {"Vzz_1e21_V_per_m2": 1.03, "asymmetry": 0.2, "isotope": "67Zn", "quadrupole_coupling_size_MHz": 3.05, "highest_NQR_line_MHz": 0.907}}}, "ground_state": {"method": "r²SCAN", "program": "dft", "energy_above_hull_meV_per_atom": 56, "magnetic_order": "none"}, "notes_on_the_results": {"notes": ["By Löwdin's projections in the DFT code, Pt's d orbitals hold 9.21 electrons, and dxy + dx²−y² − (dxz + dyz)/2 − dz² is +0.01, with z along the axis of Vzz. These counts move charge from anions to cations, so they compare only between sites with like neighbours, and to about 0.03 electron. A positive imbalance makes Vzz more positive, but uneven p orbitals, which aren't counted, often outweigh it.", "The gradient at Pt is what is left of large parts that cancel.", "At Ca1, Ca2 and Zn, a coarser mesh of k-points may change the gradient by up to a quarter, or by 0.04 × 10²¹ V/m² where it is small.", "Where the asymmetry is near 1, Vzz's sign and axis say little."]}, "run_times": {"this_property": ["r²SCAN single point with electric field gradients (12 atoms, 540 k-points): 3.1 min on 4 vCPUs (Intel Xeon).", "r²SCAN single point with electric field gradients on a coarser k-mesh as a check (12 atoms, 240 k-points): 68 s on 4 vCPUs (Intel Xeon).", "r²SCAN single point (12 atoms, 240 k-points): 19 s on 16 vCPUs (AMD EPYC).", "Together these used 22 vCPU-minutes."]}}